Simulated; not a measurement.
{"film": "amorphous Na₂Si₂O₅", "guest": "Pt", "method": "Plane-wave PAW DFT in our DFT code, at Γ, in fixed periodic cells with one added atom of the guest. Many starts were proposed by a learned potential, and r²SCAN found every structure here, with a cutoff of 330 eV, coarse grids and a held total spin. Energies are single points at those structures, with a free spin and the program's search for lower electronic states, in r²SCAN, r²SCAN+rVV10 and PBEsol at 570 eV, and in HSE06 and DD-PBE0 at 510 eV. (The cutoffs are smooth, and the program's warnings quote their upper ends, 10% higher.) Another method may prefer another site, spin or path than r²SCAN's. DD-PBE0 is PBE0 with 1/ε∞ of exact exchange, here 0.44. A full shell with a wide gap was tested for a magnetic state only in r²SCAN. There is no spin–orbit coupling, and no thermal or zero-point term. A cell's highest filled and lowest empty Kohn–Sham levels are given where they lie at the guest, shifted for its images, which can put them outside the gap.", "cells": "The film is modelled by 6 periodic cells, with no surface, which were chosen from 8 for a low energy, a wide gap and few dangling bonds. First the learned potential PET-MAD-S 1.6 quenched them from the melt at a median rate of about 70 K/ps, with springs to keep hot anions from pairing. r²SCAN, in an earlier build of our DFT code, then aged each by keeping whichever of over 100 local disturbances lowered it, and r²SCAN+rVV10 relaxed it to zero stress. This record uses 2 of them.", "check_against_measurements": "We found no measured energy of solution or charge level to check these against. Ten ions' bonds in silica, two silicate glasses and As₂Se₃ were a mean of 3.7% from those in X-ray absorption, and mostly too long, which missed our mark of 3%. The measured ions have compensating charges nearby, which these lack, and six are in a glass of another composition.", "known_errors": "Cells scatter by a median 0.14 eV, and in 10 trials another seed's first search moved the stablest energy by a mean of 0.15 eV (each about 6% of a typical one), and at worst by 0.65 eV. In cells four times as large, 9 energies at charge +1 moved by a mean of 0.02 eV (about 1%), 16 at +2 by 0.10 eV (2%), and 10 at higher charges by 0.25 eV (5%), and at worst by 0.53 eV. About a tenth of charged sites have a potential that is centred away from the guest, and can be further off. VASP's r²SCAN, at the same structures, differed from 21 energies of solution by a mean of 0.04 eV (1.5%). A search twice as hard found a site over 0.1 eV lower for 16 of 81 charges, and ended that much higher for 3. Real films have rarer and deeper sites, and other defects, than a few small cells do, and their density may differ.", "film_alone": {"atoms_in_a_cell": {"Na": 24, "O": 60, "Si": 24}, "density_g_per_cm3": 2.49, "r²SCAN_permittivity_at_Γ_as_a_median_of_three_cells": {"static": 5.92, "optical": 2.27}, "gap_at_Γ_eV": {"r²SCAN": 4.28, "r²SCAN+rVV10": 4.16, "PBEsol": 3.69, "HSE06": 5.36, "DD-PBE0": 8.0}}, "definitions": "An energy of solution is that of moving one atom from its own crystal (fcc Pt, relaxed in each semilocal method on a dense mesh), or from the vacuum, to the lowest site found in a cell. Any electrons go to or from the middle of that method's gap. A real contact sets another Fermi level, and each eV higher adds the charge × 1 eV, so a negative energy needn't mean that the metal dissolves. A charge is the whole cell's, and needn't be the guest's oxidation state. Its images are corrected by Kumagai and Oba's scheme. Charges from −1 to +3 were tried. A learned potential relaxed over 100 starts in a cell, in its voids and its bonds, and at each charge r²SCAN relaxed the lowest few and some others. In cell 1 r²SCAN also started from low sites found there for Ru, Ir and Ti. In cell 2 r²SCAN also started from low sites found there for Zn, Mn and Rh. The guest replaces no atom, so a slow reaction with the film could end lower. A charge has values only if r²SCAN leaves no loose electron, hole or spin in the film in at least half of the cells, though the film's own bonds may take up or give a pair of electrons. A level under 0 or over the gap lies in a band. Two of the film's atoms count as bonded up to 0.33 Å over their covalent radii's sum, unless both are Si, Ge, B or P and they share two or more N, O or C neighbours. A bond is listed as broken or made only if their distance also changes by over 0.5 Å, and a metal's contacts with metals, Si or Ge aren't listed.", "stablest_charge_at_mid-gap": {"r²SCAN": "0", "r²SCAN+rVV10": "0", "PBEsol": "0", "HSE06": "+2", "DD-PBE0": "+2"}, "its_mean_energy_of_solution_eV": {"from_its_crystal": {"r²SCAN": 2.13, "r²SCAN+rVV10": 2.15, "PBEsol": 2.42}, "from_the_free_atom": {"r²SCAN": -3.54, "r²SCAN+rVV10": -3.96, "PBEsol": -4.0, "HSE06": -3.27, "DD-PBE0": -3.83}}, "references'_moments_μB": {"the_free_atom": 2.0}, "mean_charge_levels_over_the_valence_edge_eV": {"r²SCAN": {"+3/+2": -0.34, "+2/0": 2.01, "0/−1": 3.8}, "r²SCAN+rVV10": {"+3/+2": -0.35, "+2/0": 2.01, "0/−1": 3.78}, "PBEsol": {"+3/+2": -0.48, "+2/0": 1.81, "0/−1": 3.55}, "HSE06": {"+3/+2": 0.37, "+2/0": 2.92, "0/−1": 4.8}, "DD-PBE0": {"+3/+2": 1.77, "+2/0": 4.63, "0/−1": 6.61}}, "methods_agree_on": {"the_stablest_charge": false, "the_sign_from_its_crystal": true, "the_sign_from_the_free_atom": true}, "by_charge": {"−1": {"mean_from_its_crystal_eV": {"r²SCAN": 3.78, "r²SCAN+rVV10": 3.85, "PBEsol": 4.12}, "mean_from_the_free_atom_eV": {"r²SCAN": -1.89, "r²SCAN+rVV10": -2.26, "PBEsol": -2.29, "HSE06": -0.67, "DD-PBE0": 0.04}, "r²SCAN_lowest_sites": {"cell 1": {"from_its_crystal_eV": 3.42, "charge_correction_in_that_eV": 0.13, "film's_bonds_changed": {"broken": {"Na–O": 12, "Si–O": 1}, "made": {"Na–O": 15}}, "neighbours_Å": "O 2.24, Si 2.26, O 2.27, Na 2.77, Na 3.23, Na 3.28", "guest's_Bader_charge_e": -0.74, "cell's_moment_μB": 1.0, "guest's_Hirshfeld_moment_μB": 0.64, "highest_filled_level": {"over_the_film's_valence_edge_eV": 1.22, "share_on_the_guest": 0.46}, "lowest_empty_level": {"over_the_film's_valence_edge_eV": 2.68, "share_on_the_guest": 0.6}, "atoms_within_3.6_Å_of_the_guest_xyz": "O 1.47 1.66 0.33; Si 0.03 -1.31 -1.85; O -0.91 0.94 1.85; Na 0.33 2.25 -1.58; O -1.49 2.66 -0.33; O -1.61 -1.28 -2.32; Si -1.51 2.35 1.37; Na 1.14 0.39 2.88; Si 2.96 1.07 0.28; O 0.33 -2.82 -1.46; O -2.98 0.55 -1.01; Na 1.50 -2.81 0.51; Na -1.72 -2.78 -0.22; Na -3.00 -0.27 1.39; O 3.32 0.28 -1.06; O 3.18 0.07 1.54"}, "cell 2": {"from_its_crystal_eV": 4.14, "charge_correction_in_that_eV": 0.33, "film's_bonds_changed": {"broken": {"Na–O": 1, "Si–O": 1}, "made": {"Na–O": 3}}, "neighbours_Å": "O 2.15, Si 2.23, O 2.32, Na 2.83, Na 2.93, Na 3.00, Na 3.27", "guest's_Bader_charge_e": -0.81, "cell's_moment_μB": 1.0, "guest's_Hirshfeld_moment_μB": 0.61, "highest_filled_level": {"over_the_film's_valence_edge_eV": 2.33, "share_on_the_guest": 0.48}, "lowest_empty_level": {"over_the_film's_valence_edge_eV": 3.94, "share_on_the_guest": 0.54}, "atoms_within_3.6_Å_of_the_guest_xyz": "O -0.34 1.99 -0.73; Si 1.54 0.17 1.60; O -1.68 -1.02 -1.22; Na -2.66 0.49 0.82; Na 0.36 -1.08 -2.70; Na 2.35 1.69 -0.80; O 1.10 -1.04 2.66; Si -0.35 3.00 0.49; Na -1.74 -2.56 0.42; O 3.03 0.05 1.05; O -1.79 -1.16 2.45; Si -2.45 0.03 -2.15; Na 2.89 -1.30 -0.80; O -1.25 2.58 1.81; O 1.55 1.47 2.72; O -1.30 0.68 -3.13; O 0.46 -3.47 0.14; Si -0.40 -1.49 3.15"}}}, "0": {"mean_from_its_crystal_eV": {"r²SCAN": 2.13, "r²SCAN+rVV10": 2.15, "PBEsol": 2.42}, "mean_from_the_free_atom_eV": {"r²SCAN": -3.54, "r²SCAN+rVV10": -3.96, "PBEsol": -4.0, "HSE06": -2.79, "DD-PBE0": -2.57}, "r²SCAN_lowest_sites": {"cell 1": {"from_its_crystal_eV": 2.05, "film's_bonds_changed": {"broken": {"Na–O": 4, "Si–O": 1}, "made": {"Na–O": 4, "Si–O": 1}}, "neighbours_Å": "O 2.06, O 2.06, Na 2.75, Na 2.84", "guest's_Bader_charge_e": -0.26, "cell's_moment_μB": 0, "highest_filled_level": {"over_the_film's_valence_edge_eV": 2.08, "share_on_the_guest": 0.74}, "atoms_within_3.6_Å_of_the_guest_xyz": "O -1.55 0.73 -1.14; O 1.52 -0.66 1.22; Na -1.42 -0.95 2.16; Na -0.66 -2.60 -0.94; Na 2.37 1.40 0.79; Na -2.07 2.07 0.53; Si 1.50 -2.24 1.32; Si -1.80 -0.27 -2.39; O -0.30 -0.22 -3.19; O 1.75 2.42 -1.39; O 1.55 -3.07 -0.10; O 0.19 -2.74 2.15; O 1.59 -1.97 -2.43; Si 1.24 -0.65 -3.28; O -2.50 -2.43 0.82; Na -0.20 2.14 -2.88"}, "cell 2": {"from_its_crystal_eV": 2.2, "film's_bonds_changed": {"broken": {"Na–O": 2}, "made": {"Na–O": 1}}, "neighbours_Å": "O 2.02, O 2.08, Na 2.75, Na 2.79, Na 3.14", "guest's_Bader_charge_e": -0.26, "cell's_moment_μB": 0, "highest_filled_level": {"over_the_film's_valence_edge_eV": 1.9, "share_on_the_guest": 0.75}, "atoms_within_3.6_Å_of_the_guest_xyz": "O 1.68 0.99 0.55; O -1.72 -1.04 -0.51; Si -2.68 0.24 -0.44; Na 2.12 -1.65 0.60; Na -0.28 2.39 -1.41; O -2.73 1.09 0.98; Na -0.95 0.04 2.99; O -2.45 1.31 -1.66; Si 3.13 1.12 -0.12; Na -1.14 -3.21 0.01; O 1.26 -3.30 -0.54"}}}, "+1": {"mean_from_its_crystal_eV": {"r²SCAN": 2.76, "r²SCAN+rVV10": 2.74, "PBEsol": 3.13}, "mean_from_the_free_atom_eV": {"r²SCAN": -2.91, "r²SCAN+rVV10": -3.37, "PBEsol": -3.28, "HSE06": -2.49, "DD-PBE0": -2.7}, "r²SCAN_lowest_sites": {"cell 1": {"from_its_crystal_eV": 2.64, "charge_correction_in_that_eV": 0.25, "film's_bonds_changed": {"broken": {"Na–O": 4, "Si–O": 1}, "made": {"Na–O": 4, "Si–O": 1}}, "neighbours_Å": "O 1.95, O 1.96, Na 2.87, Na 2.96", "guest's_Bader_charge_e": 0.29, "cell's_moment_μB": 1.0, "guest's_Hirshfeld_moment_μB": 0.7, "highest_filled_level": {"over_the_film's_valence_edge_eV": 0.14, "share_on_the_guest": 0.68}, "lowest_empty_level": {"over_the_film's_valence_edge_eV": 1.09, "share_on_the_guest": 0.67}, "atoms_within_3.6_Å_of_the_guest_xyz": "O -1.45 0.69 -1.11; O 1.45 -0.65 1.13; Na -1.45 -1.05 2.24; Na -0.55 -2.68 -1.12; Na 2.51 1.43 0.71; Si -1.72 -0.25 -2.45; Si 1.57 -2.26 1.27; O -0.20 -0.14 -3.19; Na -2.59 2.05 0.31; O 1.78 2.37 -1.49; O 1.61 -3.06 -0.16; O 0.27 -2.74 2.10; O -2.36 -2.43 0.72; O 1.61 -1.94 -2.46"}, "cell 2": {"from_its_crystal_eV": 2.88, "charge_correction_in_that_eV": 0.22, "film's_bonds_changed": {"broken": {"Na–O": 2}}, "neighbours_Å": "O 1.94, O 1.96, Na 2.76", "guest's_Bader_charge_e": 0.31, "cell's_moment_μB": 1.0, "guest's_Hirshfeld_moment_μB": 0.73, "highest_filled_level": {"over_the_film's_valence_edge_eV": 0.02, "share_on_the_guest": 0.67}, "lowest_empty_level": {"over_the_film's_valence_edge_eV": 0.88, "share_on_the_guest": 0.7}, "atoms_within_3.6_Å_of_the_guest_xyz": "O -0.06 -0.34 1.91; O -0.14 0.42 -1.91; Na 0.86 2.30 1.25; Na 0.51 -1.84 -2.06; Si -0.88 1.81 -2.27; Si -1.17 -1.35 2.56; O -0.54 2.92 -1.12; O -2.00 -2.11 1.38"}}}, "+2": {"mean_from_its_crystal_eV": {"r²SCAN": 2.39, "r²SCAN+rVV10": 2.3, "PBEsol": 2.49}, "mean_from_the_free_atom_eV": {"r²SCAN": -3.28, "r²SCAN+rVV10": -3.81, "PBEsol": -3.92, "HSE06": -3.27, "DD-PBE0": -3.83}, "r²SCAN_lowest_sites": {"cell 1": {"from_its_crystal_eV": 2.04, "charge_correction_in_that_eV": 0.81, "film's_bonds_changed": {"broken": {"Na–O": 21, "Si–O": 1}, "made": {"Na–O": 20, "Si–O": 1}}, "neighbours_Å": "O 1.97, O 2.01, O 2.08, O 2.12, Na 2.95", "guest's_Bader_charge_e": 0.86, "cell's_moment_μB": 0, "highest_filled_level": {"over_the_film's_valence_edge_eV": 0.12, "share_on_the_guest": 0.61}, "atoms_within_3.6_Å_of_the_guest_xyz": "O -0.28 1.92 -0.36; O -2.01 -0.13 -0.10; O 2.04 0.41 0.01; O 0.01 -2.08 0.37; Na 0.59 0.67 2.81; Si -2.72 0.36 1.29; Si 0.12 2.42 -1.84; Na 1.54 -2.41 -1.18; Si 2.54 1.83 -0.59; Na -2.10 -2.33 -0.67; O -1.84 0.53 2.60; O 1.75 2.12 -2.06; O -0.65 1.55 -3.03; Si 0.09 -3.14 1.56"}, "cell 2": {"from_its_crystal_eV": 2.73, "charge_correction_in_that_eV": 0.76, "film's_bonds_changed": {"broken": {"Na–O": 17, "Si–O": 1}, "made": {"Na–O": 13, "Si–O": 1}}, "neighbours_Å": "O 2.02, O 2.02, O 2.04, O 2.10, Na 2.71", "guest's_Bader_charge_e": 0.86, "cell's_moment_μB": 0, "highest_filled_level": {"over_the_film's_valence_edge_eV": -0.31, "share_on_the_guest": 0.61}, "lowest_empty_level": {"over_the_film's_valence_edge_eV": 2.88, "share_on_the_guest": 0.54}, "atoms_within_3.6_Å_of_the_guest_xyz": "O -1.89 0.57 -0.41; O -0.29 -1.97 -0.35; O 1.97 -0.51 0.03; O 0.36 2.06 0.22; Na 1.81 1.04 -1.72; Si -2.78 -0.47 -1.27; Na 0.33 -2.37 2.06; Na 1.78 -2.17 -1.62; Na -2.12 2.23 1.01; Si -1.62 -2.92 -0.30; Na -1.29 2.44 -1.96; Si 3.03 -1.04 1.08; Na 0.28 1.66 3.02; O -2.94 -1.91 -0.47"}}}, "+3": {"mean_from_its_crystal_eV": {"r²SCAN": 4.87, "r²SCAN+rVV10": 4.73, "PBEsol": 4.81}, "mean_from_the_free_atom_eV": {"r²SCAN": -0.8, "r²SCAN+rVV10": -1.38, "PBEsol": -1.6, "HSE06": -0.97, "DD-PBE0": -1.6}, "r²SCAN_lowest_sites": {"cell 1": {"from_its_crystal_eV": 4.6, "charge_correction_in_that_eV": 2.09, "film's_bonds_changed": {"broken": {"Na–O": 21, "Si–O": 1}, "made": {"Na–O": 20, "Si–O": 1}}, "neighbours_Å": "O 1.94, O 1.95, O 1.99, O 2.03, Na 3.13", "guest's_Bader_charge_e": 1.24, "cell's_moment_μB": 1.0, "guest's_Hirshfeld_moment_μB": 0.57, "lowest_empty_level": {"over_the_film's_valence_edge_eV": -0.9, "share_on_the_guest": 0.54}, "atoms_within_3.6_Å_of_the_guest_xyz": "O -0.31 1.87 -0.40; O -1.94 -0.11 -0.08; O 1.93 0.47 0.05; O 0.05 -2.00 0.34; Si -2.74 0.34 1.30; Si 0.10 2.41 -1.89; Na 0.55 0.61 3.02; Si 2.53 1.84 -0.64; O -1.85 0.51 2.59; Na 1.50 -2.59 -1.27; Na -2.16 -2.38 -0.73; O 1.72 2.09 -2.09; Si 0.09 -3.09 1.54; O -0.68 1.54 -3.07"}, "cell 2": {"from_its_crystal_eV": 5.14, "charge_correction_in_that_eV": 1.83, "film's_bonds_changed": {"broken": {"Na–O": 31, "Si–O": 1}, "made": {"Na–O": 31, "Si–O": 1}}, "neighbours_Å": "O 2.02, O 2.02, O 2.02, O 2.08, O 2.28", "guest's_Bader_charge_e": 1.29, "cell's_moment_μB": 1.0, "guest's_Hirshfeld_moment_μB": 0.62, "highest_filled_level": {"over_the_film's_valence_edge_eV": -1.37, "share_on_the_guest": 0.48}, "lowest_empty_level": {"over_the_film's_valence_edge_eV": -0.11, "share_on_the_guest": 0.58}, "atoms_within_3.6_Å_of_the_guest_xyz": "O 1.56 -0.76 1.02; O 0.49 1.81 0.74; O -1.82 0.65 -0.59; O -0.43 -1.80 -0.96; O 0.62 0.15 -2.19; Si 0.09 -1.35 -2.44; Na -2.45 -1.95 0.14; Si 1.60 2.72 -0.04; Si 1.39 -1.46 2.47; Na 2.07 -2.51 -0.56; Na -0.77 1.97 -2.57; Na -2.39 0.70 2.28; O 1.21 2.91 -1.64; Si -3.25 0.81 -1.26"}}}}, "run_times": ["the guest's starting places, by geometry alone, 2 runs: 12 to 21 s each on 4 vCPUs (AMD EPYC 9755).", "relaxations with a learned potential, and not DFT, 20 runs (109 atoms): 7 to 46 s each on one shared H100.", "relaxations at each charge, in r²SCAN at the searches' cutoff, in our DFT code, 2 runs (109 atoms): 174 to 180 s each on one H100.", "relaxations at each charge, in r²SCAN at the searches' cutoff, in our DFT code, 10 runs (109 atoms): 255 to 1,014 s each on 4 vCPUs (AMD EPYC 9755).", "relaxations of the film with the guest taken out, in r²SCAN at the searches' cutoff, in our DFT code, 5 runs (108 atoms): 236 to 858 s each on 4 vCPUs (AMD EPYC 9755).", "single points in r²SCAN, with the search for lower states, in our DFT code, 5 runs (108 atoms): 101 to 296 s each on 8 vCPUs (AMD EPYC 9755).", "single points in r²SCAN, then r²SCAN+rVV10, then PBEsol, with the search for lower states, in our DFT code, 12 runs (108 to 109 atoms): 43 to 357 s each on 8 vCPUs (AMD EPYC, AMD EPYC 9755).", "single points in HSE06, then DD-PBE0, with the search for lower states, in our DFT code, 2 runs (108 atoms): 13 to 14 s each on one H200.", "single points in HSE06, then DD-PBE0, with the search for lower states, in our DFT code, 10 runs (109 atoms): 32 to 48 s each on one H100.", "the free atom in r²SCAN, in our DFT code (1 atoms): 597 s on 8 vCPUs (Intel Xeon).", "the free atom in r²SCAN+rVV10, in our DFT code (1 atoms): 1,055 s on 8 vCPUs (Intel Xeon).", "the free atom in PBEsol, in our DFT code (1 atoms): 42 s on 8 vCPUs (AMD EPYC).", "the free atom in HSE06, in our DFT code (1 atoms): 280 s on 8 vCPUs (Intel Xeon).", "the free atom in DD-PBE0, in our DFT code (1 atoms): 240 s on 8 vCPUs (AMD EPYC 9755).", "the guest's own crystal, relaxed in r²SCAN, in our DFT code (1 atoms): 18 s on 8 vCPUs (Intel Xeon).", "the guest's own crystal, relaxed in r²SCAN+rVV10, in our DFT code (1 atoms): 19 s on 8 vCPUs (Intel Xeon).", "the guest's own crystal, relaxed in PBEsol, in our DFT code (1 atoms): 13 s on 8 vCPUs (Intel Xeon)."]}